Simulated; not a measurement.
{"formula": "BaBi2Sb", "space_group": "C2/m", "property": "optical response and colour of a metal", "method": {"name": "r²SCAN+rVV10", "program": "dft", "known_error": "In our tests on 21 metals, its reflectance near 633 nm missed the measured one by 4 percentage points in the median, but by 19 to 28 in copper, TiN and AuAl₂, and in an earlier test by 38 in VN."}, "notes": ["The spectrum is that of independent particles, without local fields or spin–orbit coupling. The free electrons' damping isn't calculated, but taken as 0.1 eV. The transitions between bands are smeared by 0.1 eV, and their lifetimes, which would smooth peaks and dips, are left out.", "A reflectance is a flat surface's at normal incidence, and the colour is that of its mirror reflection in daylight. They and ε are means over polarisations. The film is free-standing and has that mean ε, and the sunlight is AM1.5G. The sphere is far smaller than the wavelength, and a value for a range is a mean over photon energy. The dip is the lowest clear local minimum from 390 to 750 nm, and its place is only rough.", "The lowest plasmon is taken as the first energy at which ε₁ rises through zero with an ε₂ under 2, or under 5 if that zero is sharp. The strongest peak of energy loss can lie far higher. Over 8 eV ε₁ often grazes zero, so the plasmon can be many eV wide, and another zero could have counted. Its energy hasn't been tested against measurement."], "structure": {"cell": {"a": 12.211, "b": 4.315, "c": 5.73, "beta": 112.19}, "sites": [["Ba", "2a", 0, 0, 0], ["Bi", "4i", 0.2123, 0, 0.6567], ["Sb", "2d", 0, 0.5, 0.5]], "relaxed_in": "r²SCAN+rVV10", "starting_structure": "a calculated one from the Alexandria database"}, "values": {"unscreened_plasma_energy_of_free_electrons_eV": 4.5, "least_unscreened_plasma_energy_over_polarisations_eV": 1.83, "polarisation_of_plasmon_and_onset": "in the direction in which the crystal conducts best", "lowest_plasmon_eV": 11.49, "interband_onset_eV": null, "reflectance_percent": {"450 nm": 55, "550 nm": 53, "633 nm": 55, "650 nm": 56}, "permittivity_at_633_nm": {"ε1": -3.6, "ε2": 20}, "dip_in_reflectance": {"wavelength_nm": 540, "reflectance_percent": 53}, "interband_ε2": {"0.5 eV": 33, "0.75 eV": 32, "1 eV": 27, "1.25 eV": 31, "1.5 eV": 23, "2 eV": 19, "3 eV": 11, "5 eV": 6.0}, "plasmonic_quality_−ε1/ε2_at_633_nm": 0.18, "colour_CIELAB": {"L*": 78, "a*": 2, "b*": -2, "C*": 3}, "sunlight_absorbed_by_an_opaque_piece_percent": 43, "daylight_through_a_10_nm_film_percent": 24, "width_of_hyperbolic_range_eV": 0.14, "absorption_of_a_small_sphere_in_water_um2_per_um3": {"400 to 700 nm": 12, "700 to 1350 nm": 4.3}, "mean_interband_ε2_from_800_to_2500_nm": 29}, "ground_state": {"method": "r²SCAN+rVV10", "program": "dft", "energy_above_hull_meV_per_atom": 76, "magnetic_order": "none"}, "notes_on_the_results": {"notes": ["The free electrons' plasma energy is 4.50 eV (5.8 along b, 4.9 at 5° from a and 1.8 nearly perpendicular to the ab plane). The plasmon is given for light polarised in the direction in which the crystal conducts best. With the transitions between bands, the lowest plasmon lies at 11.49 eV, where that polarisation's ε₁ rises through zero and ε₂, with the free electrons' part, is 0.64.", "Up to 8 eV, the mean ε₂ of the transitions between bands has a local peak of 34 at 0.6 eV. For light polarised in the direction in which the crystal conducts best, the ε₂ of the transitions between bands is already over 1 at 0.3 eV, the lowest energy that is looked at, so no onset is given. A clear window, in which it stays under 1 just above the plasmon, is looked for only where the plasmon lies under 5 eV.", "At 633 nm, by axis, ε is −12 + 31i at 6° from a, −6.5 + 18i along b and 7.4 + 12i nearly perpendicular to the ab plane. Depending on the polarisation, the reflectance runs from 38 to 67%, a contrast of 30 points by the unrounded values.", "The absorption of a small sphere of it in water has no strong, clear peak between 0.5 and 5 eV, but rises to 112 μm² per μm³ by 5 eV. The sphere's plasmon needs ε₁ near −3.5 and a small ε₂.", "From 2.88 eV to 3.02 eV the crystal is hyperbolic: ε₁ is negative for one polarisation and positive for another, and in both larger in size than ε₂. The loss matters least at 2.91 eV, where ε is −14 + 13i along a and 8.6 + 8.2i perpendicular to the ab plane. Its lower end is set by the negative ε₁, and just beyond it ε is −14 + 14i along a. Its upper end is set by the positive ε₁, and just beyond it ε is 8.8 + 8.8i perpendicular to the ab plane."]}, "run_times": {"this_property": ["r²SCAN+rVV10 single point with independent-particle optics (4 atoms, 420 k-points, 210-point k-mesh for the optics, 72 bands, k·p interpolation between the k-points): 75 s on 4 vCPUs (Intel Xeon)."]}}